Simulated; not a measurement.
{"formula": "Cs2SrUSe4", "space_group": "P2/m", "property": "magnetic ground state among collinear orders", "method": {"name": "r²SCAN+rVV10", "program": "dft", "known_error": "On compounds of Ce, Yb and the actinides in our tests, it told rightly whether a magnet has a net moment or is an antiferromagnet in 29 of 41, and gave moments to 30 of 43 that have no magnetic order. Its competing phases and elements may have used any of our builds. Put on one zero, their energies agreed within 0.13 meV per atom in nine of ten, but about one magnetic run in fifty ended in another state."}, "notes": ["The moments are spins alone, and a site's is that within a sphere whose radius is about 0.4 of its atom's shortest bond.", "A label such as Se1 counts that element's sites, in the structure's order.", "The values with spin–orbit coupling rest on a further run, with no atom moved and the spins started along c. All the others leave it out. A small change in an actinide's spin doesn't show that the coupling matters little.", "A partly filled 5f shell has several states in r²SCAN, and a calculation can end in one that is up to 0.1 eV per atom above the lowest, with another gap and another ranking of the magnetic orders.", "The moments on uranium are the spins alone, without the orbital moment, which opposes the spin and is usually as large or larger. The real moments on uranium, and their order, may be quite different, or they may vanish.", "r²SCAN puts the filled 5f levels of uranium too high and the empty ones too low, so the real gap may be much wider than r²SCAN's."], "caution": "Some of these results are doubtful; see the notes after them.", "structure": {"cell": {"a": 7.608, "b": 4.398, "c": 8.66, "beta": 106.87}, "sites": [["Cs", "1a", 0, 0, 0], ["Cs", "1e", 0.5, 0.5, 0], ["Sr", "1f", 0, 0.5, 0.5], ["U", "1g", 0.5, 0, 0.5], ["Se", "2m", 0.2581, 0, 0.691], ["Se", "2n", 0.2894, 0.5, 0.3118]], "relaxed_in": "r²SCAN+rVV10", "starting_structure": "a calculated one from the Alexandria database"}, "values": {"magnetic_order": "antiferromagnetic", "kind_of_order_is_decided_in_this_method": true, "net_moment_μB_per_formula_unit": 0.0, "site_moments_μB": {"U": [2.02, -2.02], "Se1": [0.05, -0.05], "Se2": [0.04, -0.04]}, "with_spin_orbit": {"sizes_of_spin_moments_μB": {"U": 1.89}}, "without_it_on_the_same_k_points": {"sizes_of_spin_moments_μB": {"U": 2.02}}, "list_of_orders": [{"order": "the ground state's order (spins opposed in none of the U–U pairs at 4.40 Å, all at 7.61 Å and none at 8.66 Å)", "energy_meV_per_magnetic_atom": -1.4}, {"order": "spins opposed in none of the U–U pairs at 4.40 Å, all at 7.61 Å and all at 8.66 Å", "energy_meV_per_magnetic_atom": -1.3}, {"order": "parallel spins", "energy_meV_per_magnetic_atom": 0}, {"order": "spins opposed in none of the U–U pairs at 4.40 Å, none at 7.61 Å and all at 8.66 Å", "energy_meV_per_magnetic_atom": 0.9}, {"order": "spins opposed in all of the U–U pairs at 4.40 Å, none at 7.61 Å and all at 8.66 Å", "energy_meV_per_magnetic_atom": 8.5}]}, "ground_state": {"method": "r²SCAN+rVV10", "program": "dft", "energy_above_hull_meV_per_atom": 0}, "notes_on_the_results": {"notes": ["By their coarse meshes of k-points, the list's energies can be several meV off.", "Spins are parallel out to 4.40 Å, and opposed in all of the U–U pairs at 7.61 Å and in none at 8.66 Å. The spins form alternating (100) layers, 7.3 Å apart.", "This is the lowest state found from ten collinear starts. The list's distances and energies, per U, are from rougher runs with fewer k-points, on the structure relaxed from parallel spins. With the full k-points, and relaxed only where that promised a gain, this state lies 1.4 meV per U below parallel spins. Relaxing this order promised next to no gain, so its structure is the one to which the parallel start relaxed. The list leaves out further states, from +4.2 up."]}}